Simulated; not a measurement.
{"material": "amorphous SiO₂/largely crystalline HfO₂ with an oxide layer of 75% Sr and 25% Mo", "family": "dipole layers between amorphous silica and largely crystalline hafnia", "design": {"dopant": "Sr", "codopant": "Mo", "share": 25}, "added_cations_1e14_per_cm2": {"Mo": 1.81, "Sr": 5.44}, "method": "Learned potentials made this structure. NEP89 quenched the two films, and PET-MAD relaxed them, and then, with every mass set to 25 u, melted the middle of the stack at 5000 K, held it at 3200 K for 4.5 ps, cooled it to 1400 K in 9 ps and then to 100 K, and relaxed it. r²SCAN at 500 eV (PAW, Γ point, dipole correction) then relaxed it for up to 12 steps, towards 0.12 eV/Å. Atoms tagged 0 stayed where the potentials put them, and those tagged 2 moved as one body. The undoped stacks' and crystalline oxides' values were calculated beforehand in the DFT code, with the same PAW files. A threshold shift is the vacuum step of a blank, which is the same stack with a layer of HfO₂, less this stack's.", "check_against_measurements": "This method missed its check: for six elements, differences between mean shifts were 0.32 V off, where 0.25 was allowed and predicting no change gives 0.44. That supports a large change's direction, and not its size. The other quantities are unchecked. No measured shift was compared for Mo. Measured with Sr alone, in other stacks: the most negative of five caps of unknown dose (Kirsch et al., Applied Physics Letters, 2008), whose shifts were 0.25 to 0.6 V in size (Sivasubramani et al., VLSI Symposium 2007).", "limits": "There is no silicon channel, gate metal or fixed charge, and the layer was put at the interface by hand. The potentials have no explicit long-range electrostatics. PET-MAD's energies favour large dipoles more than r²SCAN's do, so it probably exaggerates differences between layers. The slab's free faces can set its gap. The melt's height is fixed by an assumed volume for each oxide, which the added thickness mostly repeats.", "note": "This is one small glass. Its step scatters from glass to glass by 0.6 to 1.2 V, depending on the layer, so only the mean of many is a prediction. A state's shares are as the DFT code divides it among the atoms, and another division would give other shares.", "zero_of_the_shifts": "The blank only adds HfO₂ to HfO₂, which should shift nothing, yet its vacuum step lies 0.26 ± 0.05 V from that of the stack with no layer, for an unknown cause. So the zero of these shifts is unsure by about that much, and those from the blank were mostly more negative than the measured ones.", "threshold_shift_of_all_cells_V": {"mean": -0.851, "standard_error": 0.081, "cells": 127, "mean_from_the_stack_with_no_layer": -0.588}, "r2SCAN": {"vacuum_step_hafnia_less_silica_eV": -0.535, "slab_gap_eV": 1.857, "highest_filled_state_shares": {"O": 0.94, "Si": 0.0, "Hf": 0.04, "Sr": 0.01, "Mo": 0.0}, "lowest_empty_state_shares": {"O": 0.38, "Si": 0.01, "Hf": 0.01, "Sr": 0.02, "Mo": 0.58}, "threshold_shift_V": -1.161, "largest_force_left_eV_per_angstrom": 0.096, "dopants": {"Mo": {"effective_coordination_number": 4.48, "oxygen_bond_angstrom": 1.826, "share_of_its_oxygens_on_Si": 0.3, "share_of_its_oxygens_on_Hf": 0.3}, "Sr": {"effective_coordination_number": 5.8, "oxygen_bond_angstrom": 2.551, "share_of_its_oxygens_on_Si": 0.39, "share_of_its_oxygens_on_Hf": 0.52}}, "Si_O_Si_bridges": 43, "oxygens_on_one_Si": 10, "O_O_bonds": 0}, "structure_from_the_learned_potentials": {"cell_angstrom": [10.5, 10.5, 30.0], "elements": "O O O O O Si Si O O O O O O O Si O O Si O O O Si Si Si Si O O Si O O O Si O Si O O O O O O O Si O O O Si O Si O O Si Si O O Si O Si O O Si Si O O O Si O Si O O Si O Si O O O O Hf Hf O Hf Hf O O O O O O O O Hf O O Hf Hf O Hf O Hf Hf O O O Hf O Hf Hf O Hf O Hf O O O O Hf O Hf Hf O Hf O Hf O Hf O O O O O O O O O O O O O O O Hf Hf Hf O O Sr O Mo O O O Sr Sr O O Sr Sr O O Mo O O O O Sr", "tags": "00010000110000011110000101110100111110010010011010111110110100111001111021121221221111122221212221111121122211212212122211121112221211222121211211111111111111111111", "positions_angstrom": [[8.595, 2.858, 5.454], [7.49, 2.323, 7.764], [4.572, 2.184, 8.049], [4.67, 6.292, 12.093], [8.938, 7.068, 8.706], [7.246, 3.088, 6.355], [4.482, 1.883, 6.46], [7.182, 4.684, 6.638], [10.124, 4.643, 11.766], [3.425, 2.164, 10.567], [0.291, 10.341, 8.119], [3.583, 8.041, 6.002], [9.866, 8.601, 6.413], [5.073, 6.066, 6.567], [10.054, 2.414, 6.056], [8.876, 3.834, 9.49], [2.056, 5.564, 12.291], [4.682, 1.742, 9.607], [6.05, 2.288, 10.327], [5.875, 2.416, 5.776], [7.478, 7.368, 6.604], [3.532, 6.531, 6.606], [8.811, 2.454, 8.687], [4.369, 7.925, 12.154], [6.568, 6.095, 7.141], [8.008, 3.068, 11.797], [2.407, 10.397, 10.75], [0.248, 4.428, 16.908], [2.935, 6.519, 8.127], [3.464, 8.219, 13.412], [10.207, 0.818, 5.718], [3.209, 9.513, 6.59], [4.142, 3.886, 12.72], [10.052, 8.815, 11.936], [0.489, 9.659, 12.842], [3.421, 4.895, 10.188], [9.001, 1.165, 9.626], [2.65, 5.409, 5.793], [6.499, 6.269, 8.762], [4.785, 0.12, 9.667], [4.184, 0.282, 6.215], [2.167, 3.931, 6.334], [1.01, 5.782, 9.846], [8.343, 9.506, 8.231], [10.048, 2.59, 7.667], [7.667, 6.802, 9.736], [6.29, 1.977, 13.068], [9.527, 10.202, 9.129], [7.888, 5.693, 10.948], [0.786, 3.398, 5.63], [3.56, 5.051, 11.826], [2.774, 1.186, 11.734], [9.906, 9.322, 10.397], [3.909, 8.315, 10.631], [0.703, 5.839, 11.446], [2.064, 4.099, 7.968], [3.494, 9.628, 9.768], [0.848, 8.664, 17.05], [1.741, 9.798, 5.994], [8.752, 4.294, 11.005], [8.673, 8.107, 7.437], [3.147, 9.31, 8.192], [0.074, 7.243, 11.902], [5.84, 8.628, 12.544], [7.179, 9.09, 11.738], [3.262, 2.797, 5.929], [2.335, 5.307, 9.039], [7.17, 8.189, 10.389], [7.237, 0.207, 11.47], [6.929, 1.792, 11.592], [8.513, 8.708, 12.551], [0.245, 10.005, 6.529], [3.877, 2.739, 24.479], [2.658, 3.617, 19.115], [3.709, 6.382, 16.36], [1.435, 2.738, 24.54], [8.925, 1.048, 20.441], [2.585, 4.488, 24.114], [9.085, 7.987, 22.525], [10.231, 10.274, 17.249], [10.496, 6.237, 23.015], [9.126, 9.743, 24.475], [5.096, 9.503, 18.444], [3.184, 7.444, 19.234], [8.925, 6.113, 18.339], [9.712, 9.701, 20.921], [5.64, 0.051, 15.087], [9.125, 2.742, 24.478], [6.684, 2.74, 24.532], [2.584, 0.987, 24.113], [6.365, 0.99, 22.714], [5.119, 6.151, 20.821], [7.831, 4.489, 24.106], [9.475, 4.569, 20.071], [1.435, 9.736, 24.538], [10.498, 2.739, 23.009], [9.087, 0.996, 22.522], [1.362, 1.768, 14.814], [5.048, 1.051, 19.896], [5.019, 1.582, 17.886], [10.118, 1.023, 18.877], [0.135, 0.398, 15.335], [2.584, 7.986, 24.115], [0.043, 3.727, 18.406], [2.398, 7.374, 17.405], [5.246, 6.24, 23.005], [6.36, 4.49, 22.715], [7.831, 7.989, 24.107], [8.015, 3.158, 19.959], [6.348, 4.535, 20.229], [3.837, 0.99, 22.528], [9.114, 8.899, 18.573], [6.684, 6.24, 24.531], [3.878, 9.742, 24.485], [8.926, 7.763, 20.269], [3.836, 7.994, 22.528], [4.941, 8.093, 20.065], [7.834, 0.99, 24.105], [1.113, 0.989, 22.724], [10.5, 9.737, 23.008], [10.489, 6.262, 20.784], [1.443, 2.132, 19.207], [5.992, 4.438, 18.367], [5.247, 2.739, 23.006], [5.332, 2.794, 20.836], [7.911, 5.801, 20.57], [1.159, 5.742, 17.164], [1.111, 4.49, 22.728], [1.437, 6.237, 24.546], [3.88, 6.24, 24.482], [8.22, 0.24, 16.943], [6.685, 9.74, 24.533], [1.618, 1.123, 17.364], [7.063, 7.804, 16.957], [9.082, 4.496, 22.523], [3.833, 4.494, 22.525], [9.126, 6.239, 24.487], [1.039, 3.441, 15.832], [1.113, 7.984, 22.726], [3.503, 0.291, 17.384], [5.246, 9.74, 23.009], [7.208, 9.478, 18.118], [3.037, 0.759, 19.426], [6.362, 7.991, 22.716], [1.316, 8.391, 14.508], [5.018, 9.823, 20.974], [8.271, 6.373, 16.58], [7.147, 0.6, 19.588], [3.267, 1.307, 15.353], [9.395, 7.19, 15.59], [2.583, 5.452, 20.62], [7.394, 2.644, 17.354], [4.008, 0.766, 12.787], [1.696, 1.792, 12.787], [6.286, 4.525, 13.442], [3.962, 4.1, 17.06], [7.003, 5.628, 15.511], [3.312, 9.052, 16.474], [4.941, 1.399, 14.305], [0.031, 2.723, 20.824], [5.417, 2.851, 15.262], [9.214, 4.539, 16.343], [6.98, 8.186, 19.828], [5.15, 7.933, 15.297]]}, "structure_after_r2SCAN": {"cell_angstrom": [10.5, 10.5, 30.0], "elements": "O O O O O Si Si O O O O O O O Si O O Si O O O Si Si Si Si O O Si O O O Si O Si O O O O O O O Si O O O Si O Si O O Si Si O O Si O Si O O Si Si O O O Si O Si O O Si O Si O O O O Hf Hf O Hf Hf O O O O O O O O Hf O O Hf Hf O Hf O Hf Hf O O O Hf O Hf Hf O Hf O Hf O O O O Hf O Hf Hf O Hf O Hf O Hf O O O O O O O O O O O O O O O Hf Hf Hf O O Sr O Mo O O O Sr Sr O O Sr Sr O O Mo O O O O Sr", "tags": "00010000110000011110000101110100111110010010011010111110110100111001111021121221221111122221212221111121122211212212122211121112221211222121211211111111111111111111", "positions_angstrom": [[8.595, 2.858, 5.454], [7.49, 2.323, 7.764], [4.572, 2.184, 8.049], [4.657, 6.285, 12.002], [8.938, 7.068, 8.706], [7.246, 3.088, 6.355], [4.482, 1.883, 6.46], [7.182, 4.684, 6.638], [10.138, 4.626, 11.716], [3.349, 2.191, 10.464], [0.291, 10.341, 8.119], [3.583, 8.041, 6.002], [9.866, 8.601, 6.413], [5.073, 6.066, 6.567], [10.054, 2.414, 6.056], [8.87, 3.858, 9.447], [2.015, 5.643, 12.268], [4.657, 1.757, 9.602], [6.01, 2.338, 10.315], [5.875, 2.416, 5.776], [7.478, 7.368, 6.604], [3.532, 6.531, 6.606], [8.811, 2.454, 8.687], [4.349, 7.917, 12.026], [6.568, 6.095, 7.141], [8.026, 3.052, 11.735], [2.373, 10.392, 10.697], [-0.122, 4.832, 16.368], [2.935, 6.519, 8.127], [3.346, 8.214, 13.19], [10.207, 0.818, 5.718], [3.209, 9.513, 6.59], [4.066, 3.91, 12.736], [10.003, 8.844, 11.962], [0.467, 9.541, 12.953], [3.382, 4.878, 10.197], [9.014, 1.172, 9.624], [2.65, 5.409, 5.793], [6.499, 6.269, 8.762], [4.778, 0.139, 9.684], [4.184, 0.282, 6.215], [2.167, 3.931, 6.334], [0.996, 5.809, 9.804], [8.343, 9.506, 8.231], [10.048, 2.59, 7.667], [7.664, 6.808, 9.731], [6.254, 2.008, 13.0], [9.527, 10.202, 9.129], [7.896, 5.691, 10.934], [0.786, 3.398, 5.63], [3.517, 5.071, 11.819], [2.668, 1.235, 11.636], [9.914, 9.359, 10.419], [3.923, 8.288, 10.503], [0.663, 5.857, 11.385], [2.064, 4.099, 7.968], [3.487, 9.647, 9.747], [0.45, 9.028, 16.496], [1.741, 9.798, 5.994], [8.758, 4.286, 10.968], [8.673, 8.107, 7.437], [3.147, 9.31, 8.192], [-0.024, 7.228, 11.852], [5.776, 8.669, 12.464], [7.134, 9.122, 11.692], [3.262, 2.797, 5.929], [2.335, 5.307, 9.039], [7.151, 8.192, 10.36], [7.207, 0.227, 11.394], [6.911, 1.806, 11.553], [8.455, 8.747, 12.515], [0.245, 10.005, 6.529], [3.53, 3.151, 23.994], [2.316, 3.998, 18.551], [3.21, 6.754, 15.987], [1.089, 3.15, 24.054], [8.637, 1.463, 19.955], [2.238, 4.9, 23.629], [8.738, 8.399, 22.04], [9.834, 10.635, 16.702], [10.15, 6.649, 22.53], [8.779, 10.154, 23.99], [4.783, 9.827, 17.989], [2.8, 7.845, 18.866], [8.611, 6.347, 17.845], [9.429, 10.128, 20.446], [5.254, 0.351, 15.127], [8.778, 3.154, 23.993], [6.337, 3.152, 24.047], [2.237, 1.399, 23.628], [6.018, 1.402, 22.229], [4.788, 6.538, 20.34], [7.484, 4.901, 23.621], [9.157, 4.992, 19.538], [1.089, 10.148, 24.053], [10.152, 3.151, 22.524], [8.741, 1.408, 22.036], [1.051, 2.091, 14.577], [4.716, 1.476, 19.491], [4.768, 1.964, 17.532], [9.766, 1.415, 18.323], [-0.51, 1.095, 14.927], [2.238, 8.398, 23.63], [-0.288, 4.103, 17.855], [1.975, 7.817, 17.067], [4.9, 6.652, 22.52], [6.014, 4.902, 22.23], [7.485, 8.4, 23.622], [7.708, 3.571, 19.493], [6.046, 4.95, 19.764], [3.49, 1.402, 22.042], [8.795, 9.264, 18.133], [6.338, 6.652, 24.046], [3.531, 10.154, 24.0], [8.6, 8.19, 19.845], [3.489, 8.406, 22.043], [4.596, 8.488, 19.628], [7.487, 1.402, 23.62], [0.766, 1.4, 22.238], [10.153, 10.149, 22.523], [10.169, 6.665, 20.284], [1.089, 2.52, 18.632], [5.702, 4.879, 17.906], [4.9, 3.151, 22.521], [4.984, 3.235, 20.365], [7.606, 6.216, 20.082], [0.683, 6.214, 16.588], [0.764, 4.902, 22.243], [1.091, 6.649, 24.061], [3.534, 6.652, 23.997], [7.82, 0.575, 16.494], [6.339, 10.152, 24.048], [1.301, 1.47, 16.76], [6.802, 8.16, 16.593], [8.735, 4.907, 22.038], [3.487, 4.905, 22.04], [8.779, 6.651, 24.001], [0.774, 3.9, 15.329], [0.766, 8.396, 22.241], [3.266, 0.674, 16.935], [4.9, 10.152, 22.524], [6.877, 9.866, 17.728], [2.693, 1.166, 18.902], [6.016, 8.402, 22.231], [1.22, 7.713, 14.17], [4.667, 10.226, 20.502], [7.91, 6.711, 16.149], [6.835, 0.997, 19.177], [3.09, 1.869, 15.084], [9.024, 7.469, 15.109], [2.256, 5.785, 20.136], [7.155, 2.989, 16.958], [3.891, 0.906, 12.706], [1.522, 1.882, 12.56], [6.328, 4.657, 13.248], [3.727, 4.461, 16.563], [6.555, 6.022, 15.148], [2.95, 9.401, 16.165], [4.774, 1.709, 14.177], [-0.264, 3.109, 20.297], [5.405, 3.16, 15.056], [8.847, 4.85, 15.77], [6.655, 8.588, 19.437], [4.852, 8.23, 15.12]]}, "run_times": ["melt and quench of 2 cells with the learned potential PET-MAD, 64 runs (164 atoms): 2,013 to 4,847 s each on 4 vCPUs (AMD EPYC, Intel Xeon).", "r²SCAN relaxation, 128 runs (164 atoms): 104 to 1,006 s each on 16 vCPUs (AMD EPYC, Intel Xeon).", "HSE06 single point, 4 runs (164 atoms): 482 to 941 s each on 16 vCPUs (AMD EPYC, Intel Xeon)."]}